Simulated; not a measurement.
{"formula": "CaY2F8", "space_group": "Fmm2", "property": "spin–orbit splittings at the band edges", "method": {"name": "r²SCAN with spin–orbit coupling", "program": "dft", "known_error": "In our tests on 11 semiconductors with no atom heavier than tellurium, r²SCAN's split-off energies were typically 5% under the measured ones (in Carrier and Wei, arXiv:cond-mat/0403409), while its gaps are usually too narrow, and its spin splittings have had only one test against measurement (Sakano et al., arXiv:1205.3005)."}, "notes": ["The bands, and so the gap, were made self-consistent with spin–orbit coupling, with no atom moved.", "Coordinates of k are in the reciprocal axes of the conventional cell.", "The remaining notes are on the crystal's structure and ground state.", "The gap of a halide in r²SCAN is typically 25 to 35% too narrow, by our tests."], "values": {"r²SCAN_gap_without_the_coupling_eV": 8.11, "r²SCAN_gap_with_the_coupling_eV": 8.11, "valence_top_at": "near k = (0.67, 0, 0)", "conduction_bottom_at": "Γ", "valence_spin_splitting_meV": 9, "conduction_spin_splitting_meV": 0, "conduction_spin_splitting_coefficient_α_eV_Å": "under 0.05"}, "structure": {"cell": {"a": 7.135, "b": 10.721, "c": 8.369}, "sites": [["Ca", "4a", 0, 0, 0], ["Y", "8c", 0, 0.1791, 0.4068], ["F", "4a", 0, 0, 0.2593], ["F", "4a", 0, 0, 0.5527], ["F", "8c", 0, 0.2281, 0.1462], ["F", "16e", 0.1922, 0.1404, 0.8957]], "relaxed_in": "r²SCAN", "starting_structure": "a calculated one from the Alexandria database"}, "ground_state": {"method": "r²SCAN", "program": "dft", "energy_above_hull_meV_per_atom": 52, "magnetic_order": "none"}, "notes_on_the_results": {"notes": ["Without the coupling, neither edge is a threefold level that lies clear of the other bands, so no split-off energy is given.", "Spins at the valence edge: the band's two branches lie 9.5 meV apart. The edge is a valley away from the k-points at which time reversal makes them meet, so it has no linear coefficient.", "Spins at the conduction edge: the band's two branches lie within 1 meV of each other. Near Γ they have no splitting that is linear in k, or one with a coefficient under 0.05 eV Å. The fit gives about 0.008, which is too small to be resolved here."]}, "run_times": {"this_property": ["r²SCAN+SOC single point with band energies (11 atoms, 75 k-points, with a search for the band edges over many further k-points): 26 s on 16 vCPUs (AMD EPYC)."]}}